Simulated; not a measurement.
{"formula": "Y7NiS5", "space_group": "Cmcm", "property": "plasma frequency and Fermi velocity", "method": {"name": "r²SCAN", "program": "The DFT code and BoltzTraP2 26.3.1", "known_error": "In our tests on 28 metals, its plasma frequencies missed the measured ones by 13% in the median and were mostly too high, most of all in the magnets Fe and FeSn, at 1.7 and 2.6 times the measured."}, "notes": ["BoltzTraP2 interpolated the bands from 1251 irreducible k-points. The sums over the Fermi surface are at 300 K, without spin–orbit coupling. The plasma frequency is Drude's, unscreened. All electrons are taken to have one mean free path λ, which isn't calculated. Correlations that make electrons heavier are left out."], "values": {"plasma_frequency_eV": 2.7, "rms_fermi_velocity_1e5_m_per_s": 3.63, "resistivity_times_mean_free_path_1e-16_ohm_m2": 26.7, "lowest_plasma_frequency_eV": 2.1, "highest_plasma_frequency_eV": 3.31, "resistivity_times_mean_free_path_along_best_axis_1e-16_ohm_m2": 18.9, "resistivity_times_mean_free_path_along_worst_axis_1e-16_ohm_m2": 41.1}, "structure": {"cell": {"a": 3.839, "b": 12.854, "c": 23.487}, "sites": [["Y", "4c", 0, 0.4591, 0.25], ["Y", "8f", 0, 0.0893, 0.6115], ["Y", "8f", 0, 0.194, 0.1791], ["Y", "8f", 0, 0.3618, 0.5369], ["Ni", "4c", 0, 0.8019, 0.25], ["S", "4a", 0, 0, 0], ["S", "8f", 0, 0.2761, 0.071], ["S", "8f", 0, 0.4488, 0.6418]], "relaxed_in": "r²SCAN", "starting_structure": "a calculated one from the Alexandria database"}, "ground_state": {"method": "r²SCAN", "program": "dft", "energy_above_hull_meV_per_atom": 11, "magnetic_order": "none"}, "notes_on_the_results": {"notes": ["The plasma frequency is 3.31 eV along a, 2.56 along b and 2.10 along c, with a root mean square of 2.70. On their own k-mesh, these sums have 0.47 states per eV and atom at the Fermi level.", "The resistivity times λ is 18.9 × 10⁻¹⁶ Ω m² along a, 28.7 along b and 41.1 along c, with a harmonic mean of 26.7."]}, "run_times": {"this_property": ["r²SCAN single point with band energies, 10 runs (26 atoms, 80 k-points): from 30 s (bands at 44 k-points) to 3.0 min (bands at 531 k-points) on 16 vCPUs, summing to 12 min.", "BoltzTraP2, band interpolation and Boltzmann transport, 5 runs (26 atoms, 12 bands): from 3 s (202 irreducible k-points) to 11 s (1,251 irreducible k-points) on 4 vCPUs (Intel Xeon), summing to 29 s.", "Together these used 3.3 vCPU-hours."]}}